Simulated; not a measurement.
{"formula": "BiInTa2O8", "space_group": "P-1", "property": "Bader charges", "method": {"name": "r²SCAN, with Bader's analysis of the density", "program": "our DFT code", "known_error": "In our tests on over 100 crystals, our DFT code's and VASP's mean charges of an element differed by 0.01 e in the median, and by about 0.3 e at most, in perchlorates, where our DFT code's match a calculation with all the electrons."}, "notes": ["A Bader charge is not an oxidation state: in a salt it's usually smaller, and in an alloy it also counts how the atoms share the space.", "Our own script averages the atoms' charges, and gives any maximum of the density on a bond between two like atoms of a non-metal or metalloid to those atoms.", "The values leave out spin–orbit coupling.", "The remaining notes are on the crystal's structure and ground state.", "With spin–orbit coupling a gap in r²SCAN is usually too narrow, so it needn't be nearer the real one than the gap without."], "caution": "The crystal's structure or ground state is in some doubt; see the notes after the results.", "structure": {"cell": {"a": 5.368, "b": 7.643, "c": 7.599, "alpha": 79.32, "beta": 91.86, "gamma": 88.59}, "sites": [["Bi", "2i", 0.2523, 0.3693, 0.3799], ["In", "2i", 0.2814, 0.8666, 0.3183], ["Ta", "2i", 0.2212, 0.3196, 0.8458], ["Ta", "2i", 0.2481, 0.8255, 0.8209], ["O", "2i", 0.0687, 0.1037, 0.301], ["O", "2i", 0.0089, 0.3153, 0.6123], ["O", "2i", 0.0886, 0.8008, 0.0625], ["O", "2i", 0.1354, 0.5643, 0.8286], ["O", "2i", 0.3682, 0.0595, 0.8218], ["O", "2i", 0.4306, 0.2917, 0.057], ["O", "2i", 0.5241, 0.6254, 0.3348], ["O", "2i", 0.4109, 0.8213, 0.5941]], "relaxed_in": "r²SCAN", "starting_structure": "a calculated one from the Materials Project"}, "values": {"mean_charges_e": {"Bi": 2.06, "In": 2.03, "Ta": 3.03, "O": -1.27}, "mean_basin_volumes_Å3": {"Bi": 17.1, "In": 11.9, "Ta": 9.2, "O": 13.2}}, "ground_state": {"method": "r²SCAN", "program": "our DFT code", "energy_above_hull_meV_per_atom": 29, "magnetic_order": "none"}, "notes_on_the_results": {"notes": ["The remaining notes are on the crystal's structure and ground state.", "The crystal's relaxation moved far from the starting structure.", "Without spin–orbit coupling, a wide gap in r²SCAN of an oxide of Bi is typically within about 10% of the measured edge of absorption."]}, "run_times": {"this_property": ["Our DFT code, r²SCAN single point with Bader charges (24 atoms, 128 k-points): 20 s on 16 vCPUs (AMD EPYC)."]}}